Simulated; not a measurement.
{"formula": "CaSnO3", "space_group": "Pnma", "property": "Bader charges", "method": {"name": "r²SCAN, with Bader's analysis of the density", "program": "our DFT code", "known_error": "In our tests on over 100 crystals, our DFT code's and VASP's mean charges of an element differed by 0.01 e in the median, and by about 0.3 e at most, in perchlorates, where our DFT code's match a calculation with all the electrons."}, "notes": ["A Bader charge is not an oxidation state: in a salt it's usually smaller, and in an alloy it also counts how the atoms share the space.", "Our own script averages the atoms' charges, and gives any maximum of the density on a bond between two like atoms of a non-metal or metalloid to those atoms.", "The values leave out spin–orbit coupling.", "The remaining notes are on the crystal's structure and ground state.", "The gap in r²SCAN is typically 20 to 30% too narrow, by our tests."], "values": {"mean_charges_e": {"Ca": 1.6, "Sn": 2.57, "O": -1.39}, "mean_basin_volumes_Å3": {"Ca": 11.5, "Sn": 9.7, "O": 13.5}}, "structure": {"cell": {"a": 5.684, "b": 7.894, "c": 5.513}, "sites": [["Ca", "4c", 0.0533, 0.25, 0.4859], ["Sn", "4a", 0, 0, 0], ["O", "4c", 0.4615, 0.25, 0.6034], ["O", "8d", 0.2012, 0.5542, 0.6978]], "relaxed_in": "r²SCAN", "starting_structure": "a measured one from the Crystallography Open Database"}, "ground_state": {"method": "r²SCAN", "program": "our DFT code", "energy_above_hull_meV_per_atom": 0, "magnetic_order": "none"}, "run_times": {"this_property": ["Our DFT code, r²SCAN single point with Bader charges (20 atoms, 150 k-points): 20 s on 4 vCPUs (AMD EPYC)."]}}